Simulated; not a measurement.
{"formula": "PdAu7In4", "space_group": "P-1", "property": "plasma frequency and Fermi velocity", "method": {"name": "r²SCAN", "program": "The DFT code and BoltzTraP2 26.3.1", "known_error": "In our tests on 28 metals, its plasma frequencies missed the measured ones by 13% in the median and were mostly too high, most of all in the magnets Fe and FeSn, at 1.7 and 2.6 times the measured."}, "notes": ["BoltzTraP2 interpolated the bands from 10298 irreducible k-points. The sums over the Fermi surface are at 300 K, without spin–orbit coupling. The plasma frequency is Drude's, unscreened. All electrons are taken to have one mean free path λ, which isn't calculated. Correlations that make electrons heavier are left out."], "values": {"plasma_frequency_eV": 5.46, "rms_fermi_velocity_1e5_m_per_s": 8.37, "resistivity_times_mean_free_path_1e-16_ohm_m2": 14.6, "lowest_plasma_frequency_eV": 5.04, "highest_plasma_frequency_eV": 5.92, "resistivity_times_mean_free_path_along_best_axis_1e-16_ohm_m2": 13.0, "resistivity_times_mean_free_path_along_worst_axis_1e-16_ohm_m2": 16.9}, "structure": {"cell": {"a": 5.679, "b": 7.139, "c": 7.231, "alpha": 121.39, "beta": 105.06, "gamma": 88.43}, "sites": [["Pd", "1a", 0, 0, 0], ["Au", "1d", 0.5, 0, 0], ["Au", "2i", 0.232, 0.5681, 0.8186], ["Au", "2i", 0.2329, 0.8492, 0.2795], ["Au", "2i", 0.4394, 0.2829, 0.4561], ["In", "2i", 0.0709, 0.7964, 0.5798], ["In", "2i", 0.246, 0.3813, 0.0872]], "relaxed_in": "r²SCAN", "starting_structure": "a calculated one from the Alexandria database"}, "ground_state": {"method": "r²SCAN", "program": "dft", "energy_above_hull_meV_per_atom": 26, "magnetic_order": "none"}, "notes_on_the_results": {"notes": ["The plasma frequency is 5.92 eV at 16° from [011], 5.39 at 5° from [11−1] and 5.04 at 20° from the normal to the bc plane, with a root mean square of 5.46. On their own k-mesh, these sums have 0.33 states per eV and atom at the Fermi level.", "The resistivity times λ is 13.0 × 10⁻¹⁶ Ω m² at 13° from [011], 14.6 at 6° from [11−1] and 16.9 at 19° from the normal to the bc plane, with a harmonic mean of 14.6."]}, "run_times": {"this_property": ["r²SCAN single point with band energies, 23 runs (12 atoms, 210 k-points): from 23 s (bands at 320 k-points) to 60 s (bands at 936 k-points) on 16 vCPUs, summing to 16 min.", "BoltzTraP2, band interpolation and Boltzmann transport, 3 runs (12 atoms, 6 bands): from 8 s (170 irreducible k-points) to 13 s (1,250 irreducible k-points) on 4 vCPUs (Intel Xeon), summing to 31 s.", "BoltzTraP2, band interpolation and Boltzmann transport, 2 runs (12 atoms, 6 bands): 41 s (3,715 irreducible k-points) and 5.9 min (10,298 irreducible k-points) on 32 vCPUs (AMD EPYC).", "Together these used 7.9 vCPU-hours."]}}